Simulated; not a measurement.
{"material": "amorphous Ge₃₀Sb₂₁S₄₉", "nominal_atomic_percent": {"Ge": 30.0, "S": 49.0, "Sb": 21.0}, "how_its_cells_were_made": "A learned potential (a NEP) cooled 6 melts of about 100 atoms (starting temperature 1200 K) at 0.7 K/ps, under 0.3 GPa, and another, PET-MAD, annealed them. VASP, in r²SCAN+rVV10 without spin, then relaxed each glass's atoms and volume at 0 K. The melts were cooled under a load, which was chosen to bring six trial glasses near their measured densities. So fast a quench leaves more disorder than a real glass has, and the composition may really crystallise or unmix.", "cells": 6, "density": {"method": "The volume that VASP's r²SCAN+rVV10 gave after the learned potential's quench.", "known_error": "It was about 4% under the measured density in 32 chalcogenide glasses and films.", "g_per_cm3": 3.98}, "thermal_conductivity": {"method": "Calculated by the harmonic theory of Allen and Feldman, in r²SCAN+rVV10 without spin, by our plane-wave PAW DFT code. That relaxed each cell's atoms again at its volume, to 0.003 eV/Å, and found its force constants by perturbation theory, at 300 eV and Γ. They were interpolated to 4×4×4 wavevectors, with the long-ranged forces of the Born charges. Those forces are left out in cell 4, and the levels there are smeared by 0.05 eV. A mode's diffusivity sums its couplings to the others by the heat flux, and we gave that sum's delta function a Gaussian's standard deviation of 0.49 to 0.53 meV, which is four spacings of the lower half of the modes. The modes have Bose–Einstein statistics, and the structure is frozen at every temperature. Anharmonicity, the long free paths of sound waves, any electrons' heat and a film's interfaces are left out.", "known_error": "It usually reads low, and it failed its check on changes. For about 35 chalcogenide glasses and films at room temperature, it gave a median of about 0.75 of the measured value, and 0.6 to 1.15 for eight in ten. Most bulk selenides read about 0.7, as did Ge₂Sb₂Te₅, the best-measured film, while one laboratory's films and two Te-rich glasses mostly read high. It followed the changes among bulk Ge–Ga–Se glasses, but among like tellurides it did worse than assuming none. Other temperatures are unchecked, and many such glasses soften or crystallise below 600 K.", "numerical_tests": "In tests on about ten chalcogenide cells, another k-point moved the value at 300 K by up to 4%, and the recommended 500 eV by about 1% at most. Leaving out the Born charges' forces lowered it by 2 to 6%. VASP's force constants, with our own sum, gave 7% more in one cell. Twice the atoms moved GeSe₂'s by −1 ± 3%.", "cautions": ["Some of these results are doubtful; see the notes after them."], "at_300_k_w_per_m_k": 0.193, "its_standard_error_over_the_cells": 0.007, "by_cell_at_300_k_w_per_m_k": {"1": 0.185, "2": 0.177, "3": 0.192, "4": 0.179, "5": 0.214, "6": 0.214}, "thermal_diffusivity_at_300_k_mm2_per_s": 0.134, "by_temperature_w_per_m_k": {"100 K": 0.163, "150 K": 0.179, "200 K": 0.187, "250 K": 0.191, "300 K": 0.193, "400 K": 0.196, "500 K": 0.198, "600 K": 0.198}, "notes_on_the_results": {"cautions": ["In cell 6, some interpolated modes away from Γ are imaginary, and are left out.", "Cell 4: Its response to a field was very uneven, or off by over 10% by the program's estimate, so it was run again without the field."]}}, "minimum_thermal_conductivity": {"method": "Cahill and Pohl's formula, for comparison, with the speeds of sound from Voigt's averages of VASP's r²SCAN+rVV10 elastic constants. For those a learned potential proposed how the ions follow a strain.", "known_error": "It reads high. For about 35 chalcogenides, the value at 300 K was a median 1.3 times the measured one, and 1.1 to 2.1 for eight in ten. Such cells' Young's moduli average about 14% under the measured ones, so the speeds are probably a little low.", "longitudinal_and_transverse_speeds_km_per_s": [2.92, 1.65], "at_300_k_w_per_m_k": 0.38, "at_high_temperature_w_per_m_k": 0.39}, "thermodynamics": {"method": "Our harmonic sums over the same r²SCAN+rVV10 modes of our DFT code, at constant volume.", "known_error": "They weren't checked against measurements. They leave out anharmonicity, expansion, the glass transition and the configurational entropy.", "heat_capacity_j_per_g_k": {"100 K": 0.236, "150 K": 0.297, "200 K": 0.332, "250 K": 0.351, "300 K": 0.363, "400 K": 0.377, "500 K": 0.383, "600 K": 0.387}, "vibrational_entropy_at_300_k_j_per_k_and_mole_of_atoms": 35.2, "zero_point_energy_mev_per_atom": 34.3}, "vibrations": {"method": "Our sums over the same harmonic r²SCAN+rVV10 modes and Allen–Feldman diffusivities of our DFT code, with the cells pooled. A participation ratio is 1 where all atoms share a mode's energy equally.", "known_error": "They weren't checked against measurements. In four cells of various glasses, VASP's wavenumbers agreed within about 5 cm⁻¹ (root mean square). So small a cell describes the lowest band poorly, and overstates a localised mode's participation ratio.", "columns": ["per cent of the modes", "their mean diffusivity in mm²/s", "per cent of the conductivity at 300 K", "their mean participation ratio at Γ", "per cent of the infrared intensity at Γ, by the Born charges of cells 1, 2, 3, 5 and 6"], "by_wavenumber_per_cm": {"0 to 50": [10.0, 0.394, 31.9, 0.35, 1.8], "50 to 100": [20.3, 0.216, 35.4, 0.41, 5.3], "100 to 150": [17.8, 0.115, 16.2, 0.35, 8.7], "150 to 200": [13.2, 0.058, 5.9, 0.22, 7.9], "200 to 250": [6.9, 0.031, 1.6, 0.09, 9.7], "250 to 300": [9.5, 0.052, 3.5, 0.12, 22.4], "300 to 350": [10.7, 0.044, 3.2, 0.11, 21.1], "350 to 400": [9.0, 0.038, 2.2, 0.1, 19.1], "400 to 450": [2.6, 0.013, 0.2, 0.05, 4.1]}}, "dielectric_response": {"method": "Perturbation theory in r²SCAN+rVV10 by our DFT code, on one shifted k-point, with the ions' part from the harmonic modes at Γ. One soft mode can dominate that part in a cell, so these are medians over cells 1, 2, 3, 5 and 6.", "known_error": "These weren't checked against measurements, and defect levels in a quenched cell's gap can inflate them. In 99 chalcogenide cells the electronic constant was a median 6% above that of a method in VASP, and the static one 9%. In cells 1, 2, 3, 5 and 6, the program warned that the k-points may be too few for this response.", "electronic_dielectric_constant": 10.2, "static_dielectric_constant": 22.8, "mean_born_charges_e": {"Ge": 2.3, "S": -2.06, "Sb": 1.52}}, "run_times": ["r²SCAN+rVV10 relaxation, perturbation theory with a field and Allen–Feldman sums in our DFT code, 6 runs (96 to 104 atoms): 427 to 817 s each on 16 vCPUs (AMD EPYC).", "r²SCAN+rVV10 relaxation, perturbation theory and Allen–Feldman sums in our DFT code (104 atoms): 604 s on 16 vCPUs (AMD EPYC)."]}